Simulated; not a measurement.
{"formula": "KCN", "space_group": "Pmmn", "property": "the elastic constants, and the bulk, shear and Young's moduli", "method": {"name": "small strains, starting from the crystal as relaxed in PBE+D3", "program": "our DFT code", "run_in": "PBE+D3", "as_run": ["Our DFT code strained the relaxed crystal, in PBE+D3."], "by_quantity": ["bulk modulus: PBE+D3, Hill's mean", "elastic constant C₁₁, elastic constant C₁₂, elastic constant C₁₃, elastic constant C₃₃, elastic constant C₄₄, elastic constant C₆₆: PBE+D3; in the model cell's axes, which needn't be the real crystal's"], "in_general": "The cell is strained slightly along each independent direction, its atoms are relaxed, and the elastic constants are read from the stresses, in the ground state's own method and magnetic order. The moduli are Hill's means for a dense polycrystal at 0 K. They say how a perfect crystal gives at first, and nothing of when it yields or breaks. Our DFT code, VASP or ABINIT gives the forces and stresses, and our own scripts fit the constants to them. Outside our DFT code they also relax the atoms, and they correct VASP's stress for its cutoff.", "caveats": ["At room temperature it is cubic, with its CN ions oriented at random. This is the ordered orthorhombic form that it takes when cold."]}, "notes": ["Our DFT code strained the relaxed crystal, in PBE+D3."], "caution": "Some of these results are doubtful; see the notes after them.", "values": {"bulk_modulus_in_GPa": 17, "shear_modulus_in_GPa": 6, "Young's_modulus_in_GPa": 16}, "structure": {"origin_choice": 2, "cell": {"a": 4.161, "b": 6.108, "c": 5.306}, "sites": [["K", "2a", 0.25, 0.25, 0.2287], ["C", "2b", 0.25, 0.75, 0.36], ["N", "2b", 0.25, 0.75, 0.1382]], "relaxed_in": "PBE+D3", "starting_structure": "a calculated one from the Materials Cloud three-dimensional crystals database, as copied in the data set Massive Atomic Diversity"}, "notes_on_the_results": {"notes": ["Elastic constants in GPa (atoms relaxed under strains of about 1%, x along a and y in the plane of a and b): C₁₁ = 27.6, C₁₂ = 3.4, C₁₃ = 20.3, C₂₂ = 33.8, C₂₃ = 5.7, C₃₃ = 41.1, C₄₄ = 2.2, C₅₅ = 5.6, C₆₆ = 4.0.", "A polycrystal, by Hill's mean: bulk modulus 17.2 GPa, shear modulus 5.9 GPa, Young's modulus 15.9 GPa, Poisson's ratio 0.35. The crystal is so anisotropic that the mean is only a rough guide, since Reuss's and Voigt's bounds put the shear modulus between 4.6 and 7.2 GPa."]}, "run_times": {"this_calculation": ["Our DFT code, PBE+D3 relaxation in a fixed cell for the elastic constants, 7 runs (6 atoms, 144 k-points): from 6 s (2 steps) to 14 s (5 steps) on 4 vCPUs, summing to 75 s."]}}